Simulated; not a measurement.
{"series": "Core levels after adsorption of the compounds M(NMe2)4 on bare cubic TaN(100), distorted", "what_changes": "the central atom M", "about": "These values are gathered from the members' own records, and the series may have further members that aren't given here. A pair of members is compared in the methods that have both. The methods disagree on it if two put it in opposite orders, each by more than any stated margin, and it's otherwise too close to tell if one is within that margin. Signs are counted likewise. A percentage is null where the mean size is within the margin. Agreement between methods doesn't show that they're right.", "quantities": [{"quantity": "shift of the named atom's line from the free molecule's, in eV", "methods_and_checks": ["Plane-wave PAW DFT in VASP 6.6.1, as the difference of total energies with and without a core hole, corrected on a surface for the hole's periodic images. Each functional takes the same structure, which r²SCAN+rVV10 in our DFT code relaxed, mostly from a learned potential's proposal. Each element's binding energies are tied to one measured line, so the functionals' agreement on their size shows little, and it's their changes between members that test them. The runs have a frozen core, and on our test molecules r²SCAN's 2p shifts of Al, Si, P and S were on average 6 to 7% larger than all-electron PySCF's, by up to 0.6 eV, and some metals' were off by as large a share or more. A small shift whose initial- and final-state parts nearly cancel can be off by a larger one. A member with unlike atoms of an element gives the sort that its note names. Unless the quantity names an element, that atom can be of another element from one member to the next, as the one that binds comes first. Outside metals each face has its own zero, its vacuum level, so a change of binding energy between faces includes that of their potentials, and spectra wouldn't show it as it stands. Members can differ in their site and coverage, and their own records have the known errors."], "members": [{"member": "Sn(NMe2)4", "note": "3d5/2 of Sn in Sn(NMe2)4, bonded to 4 N, and to N of the surface; counted from free Sn(NMe2)4's Sn bonded to 4 N; its own record has a doubt; its sort is unchecked against measurements. Here the slab is probably too thin or too distorted, so Ta's lines may be off by 0.8 eV, which can be most of a shift, and others are less sure.", "r²SCAN": -1.47, "RPBE": -1.61, "PBEsol": -1.4}, {"member": "Hf(NMe2)4", "note": "4f7/2 of Hf in Hf(NMe2)4, bonded to 4 N, and to N of the surface; counted from free Hf(NMe2)4's Hf bonded to 4 N; its own record has a doubt; its sort is unchecked against measurements. Here the slab is probably too thin or too distorted, so Ta's lines may be off by 0.8 eV, which can be most of a shift, and others are less sure.", "r²SCAN": -0.99, "RPBE": -1.06, "PBEsol": -0.8}], "agreement": {"margin": 0.1, "all methods": {"on_each_member's_sign": {"agree": 2, "disagree": 0}, "on_each_pair's_order": {"agree": 1, "disagree": 0}}, "RPBE against r²SCAN": {"on_each_member's_sign": {"agree": 2, "disagree": 0}, "on_each_pair's_order": {"agree": 1, "disagree": 0}, "mean_difference": -0.105, "mean_absolute_difference_as_percent_of_the_mean_size": 8.5, "mean_absolute_difference_in_changes_between_members_as_percent_of_their_mean_size": 14.6}, "PBEsol against r²SCAN": {"on_each_member's_sign": {"agree": 2, "disagree": 0}, "on_each_pair's_order": {"agree": 1, "disagree": 0}, "mean_difference": 0.13, "mean_absolute_difference_as_percent_of_the_mean_size": 10.6, "mean_absolute_difference_in_changes_between_members_as_percent_of_their_mean_size": 25.0}}}, {"quantity": "N 1s binding energy from the Fermi level, in eV", "methods_and_checks": ["Plane-wave PAW DFT in VASP 6.6.1, as the difference of total energies with and without a core hole, corrected on a surface for the hole's periodic images. Each functional takes the same structure, which r²SCAN+rVV10 in our DFT code relaxed, mostly from a learned potential's proposal. Each element's binding energies are tied to one measured line, so the functionals' agreement on their size shows little, and it's their changes between members that test them. The runs have a frozen core, and on our test molecules r²SCAN's 2p shifts of Al, Si, P and S were on average 6 to 7% larger than all-electron PySCF's, by up to 0.6 eV, and some metals' were off by as large a share or more. A small shift whose initial- and final-state parts nearly cancel can be off by a larger one. A member with unlike atoms of an element gives the sort that its note names. Unless the quantity names an element, that atom can be of another element from one member to the next, as the one that binds comes first. Outside metals each face has its own zero, its vacuum level, so a change of binding energy between faces includes that of their potentials, and spectra wouldn't show it as it stands. Members can differ in their site and coverage, and their own records have the known errors."], "members": [{"member": "Sn(NMe2)4", "note": "1s of N in Sn(NMe2)4, bonded to 2 C and Sn, and to Ta of the surface; its own record has a doubt; its sort is unchecked against measurements. Here the slab is probably too thin or too distorted, so Ta's lines may be off by 0.8 eV, which can be most of a shift, and others are less sure.", "r²SCAN": 399.54, "RPBE": 399.47, "PBEsol": 399.55}, {"member": "Hf(NMe2)4", "note": "1s of N in Hf(NMe2)4, bonded to 2 C and Hf, and to Ta of the surface; the mean of 2 at 399.24 and 1 at 399.94 in r²SCAN; its own record has a doubt; its sort is unchecked against measurements. Here the slab is probably too thin or too distorted, so Ta's lines may be off by 0.8 eV, which can be most of a shift, and others are less sure. With a hole in every cell the work function is under 2 eV, so the species probably draws too many electrons.", "r²SCAN": 399.48, "RPBE": 399.43, "PBEsol": 399.49}], "agreement": {"margin": 0.1, "all methods": {"on_each_member's_sign": {"agree": 2, "disagree": 0}, "on_each_pair's_order": {"agree": 0, "disagree": 0, "too_close_to_tell": 1}}, "RPBE against r²SCAN": {"on_each_member's_sign": {"agree": 2, "disagree": 0}, "on_each_pair's_order": {"agree": 0, "disagree": 0, "too_close_to_tell": 1}, "mean_difference": -0.06, "mean_absolute_difference_as_percent_of_the_mean_size": 0.0, "mean_absolute_difference_in_changes_between_members_as_percent_of_their_mean_size": null}, "PBEsol against r²SCAN": {"on_each_member's_sign": {"agree": 2, "disagree": 0}, "on_each_pair's_order": {"agree": 0, "disagree": 0, "too_close_to_tell": 1}, "mean_difference": 0.01, "mean_absolute_difference_as_percent_of_the_mean_size": 0.0, "mean_absolute_difference_in_changes_between_members_as_percent_of_their_mean_size": null}}}, {"quantity": "C 1s binding energy from the Fermi level, in eV", "methods_and_checks": ["Plane-wave PAW DFT in VASP 6.6.1, as the difference of total energies with and without a core hole, corrected on a surface for the hole's periodic images. Each functional takes the same structure, which r²SCAN+rVV10 in our DFT code relaxed, mostly from a learned potential's proposal. Each element's binding energies are tied to one measured line, so the functionals' agreement on their size shows little, and it's their changes between members that test them. The runs have a frozen core, and on our test molecules r²SCAN's 2p shifts of Al, Si, P and S were on average 6 to 7% larger than all-electron PySCF's, by up to 0.6 eV, and some metals' were off by as large a share or more. A small shift whose initial- and final-state parts nearly cancel can be off by a larger one. A member with unlike atoms of an element gives the sort that its note names. Unless the quantity names an element, that atom can be of another element from one member to the next, as the one that binds comes first. Outside metals each face has its own zero, its vacuum level, so a change of binding energy between faces includes that of their potentials, and spectra wouldn't show it as it stands. Members can differ in their site and coverage, and their own records have the known errors."], "members": [{"member": "Sn(NMe2)4", "note": "1s of C in Sn(NMe2)4, bonded to 3 H and N; the mean of 1 at 286.74 and 7 at 286.39 in r²SCAN; its own record has a doubt; its sort is unchecked against measurements. Here the slab is probably too thin or too distorted, so Ta's lines may be off by 0.8 eV, which can be most of a shift, and others are less sure. With a hole in every cell the work function is under 2 eV, so the species probably draws too many electrons.", "r²SCAN": 286.44, "RPBE": 286.3, "PBEsol": 286.21}, {"member": "Hf(NMe2)4", "note": "1s of C in Hf(NMe2)4, bonded to 3 H and N; its own record has a doubt; its sort is unchecked against measurements. Here the slab is probably too thin or too distorted, so Ta's lines may be off by 0.8 eV, which can be most of a shift, and others are less sure. With a hole in every cell the work function is under 2 eV, so the species probably draws too many electrons.", "r²SCAN": 287.2, "RPBE": 286.98, "PBEsol": 286.98}], "agreement": {"margin": 0.1, "all methods": {"on_each_member's_sign": {"agree": 2, "disagree": 0}, "on_each_pair's_order": {"agree": 1, "disagree": 0}}, "RPBE against r²SCAN": {"on_each_member's_sign": {"agree": 2, "disagree": 0}, "on_each_pair's_order": {"agree": 1, "disagree": 0}, "mean_difference": -0.18, "mean_absolute_difference_as_percent_of_the_mean_size": 0.1, "mean_absolute_difference_in_changes_between_members_as_percent_of_their_mean_size": 10.5}, "PBEsol against r²SCAN": {"on_each_member's_sign": {"agree": 2, "disagree": 0}, "on_each_pair's_order": {"agree": 1, "disagree": 0}, "mean_difference": -0.225, "mean_absolute_difference_as_percent_of_the_mean_size": 0.1, "mean_absolute_difference_in_changes_between_members_as_percent_of_their_mean_size": 1.3}}}, {"quantity": "shift from the substrate's own line, of a surface atom that the species has changed, in eV", "methods_and_checks": ["Plane-wave PAW DFT in VASP 6.6.1, as the difference of total energies with and without a core hole, corrected on a surface for the hole's periodic images. Each functional takes the same structure, which r²SCAN+rVV10 in our DFT code relaxed, mostly from a learned potential's proposal. Each element's binding energies are tied to one measured line, so the functionals' agreement on their size shows little, and it's their changes between members that test them. The runs have a frozen core, and on our test molecules r²SCAN's 2p shifts of Al, Si, P and S were on average 6 to 7% larger than all-electron PySCF's, by up to 0.6 eV, and some metals' were off by as large a share or more. A small shift whose initial- and final-state parts nearly cancel can be off by a larger one. A member with unlike atoms of an element gives the sort that its note names. Unless the quantity names an element, that atom can be of another element from one member to the next, as the one that binds comes first. Outside metals each face has its own zero, its vacuum level, so a change of binding energy between faces includes that of their potentials, and spectra wouldn't show it as it stands. Members can differ in their site and coverage, and their own records have the known errors."], "members": [{"member": "Sn(NMe2)4", "note": "4f7/2 of surface Ta bonded to 5 N, and to N of the species; its own record has a doubt; its sort is unchecked against measurements. Here the slab is probably too thin or too distorted, so Ta's lines may be off by 0.8 eV, which can be most of a shift, and others are less sure.", "r²SCAN": -0.12, "RPBE": -0.16, "PBEsol": -0.18}, {"member": "Hf(NMe2)4", "note": "4f7/2 of surface Ta bonded to 5 N, and to N of the species; its own record has a doubt; its sort is unchecked against measurements. Here the slab is probably too thin or too distorted, so Ta's lines may be off by 0.8 eV, which can be most of a shift, and others are less sure.", "r²SCAN": -0.1, "RPBE": -0.14, "PBEsol": -0.16}], "agreement": {"margin": 0.1, "all methods": {"on_each_member's_sign": {"agree": 1, "disagree": 0, "too_close_to_tell": 1}, "on_each_pair's_order": {"agree": 0, "disagree": 0, "too_close_to_tell": 1}}, "RPBE against r²SCAN": {"on_each_member's_sign": {"agree": 1, "disagree": 0, "too_close_to_tell": 1}, "on_each_pair's_order": {"agree": 0, "disagree": 0, "too_close_to_tell": 1}, "mean_difference": -0.04, "mean_absolute_difference_as_percent_of_the_mean_size": 36.4, "mean_absolute_difference_in_changes_between_members_as_percent_of_their_mean_size": null}, "PBEsol against r²SCAN": {"on_each_member's_sign": {"agree": 1, "disagree": 0, "too_close_to_tell": 1}, "on_each_pair's_order": {"agree": 0, "disagree": 0, "too_close_to_tell": 1}, "mean_difference": -0.06, "mean_absolute_difference_as_percent_of_the_mean_size": 54.5, "mean_absolute_difference_in_changes_between_members_as_percent_of_their_mean_size": null}}}]}